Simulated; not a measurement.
{"formula": "Hf2PtAu3", "space_group": "P4mm", "property": "optical response and colour of a metal", "method": {"name": "r²SCAN", "program": "dft", "known_error": "In our tests on 21 metals, its reflectance near 633 nm missed the measured one by 4 percentage points in the median, but by 19 to 28 in copper, TiN and AuAl₂, and in an earlier test by 38 in VN."}, "notes": ["The spectrum is that of independent particles, without local fields or spin–orbit coupling. The free electrons' damping isn't calculated, but taken as 0.1 eV. The transitions between bands are smeared by 0.1 eV, and their lifetimes, which would smooth peaks and dips, are left out.", "A reflectance is a flat surface's at normal incidence, and the colour is that of its mirror reflection in daylight. They and ε are means over polarisations. The film is free-standing and has that mean ε, and the sunlight is AM1.5G. The sphere is far smaller than the wavelength, and a value for a range is a mean over photon energy.", "r²SCAN puts the filled d bands of Au too high, so any transitions from them begin too low, in a true metal by some tenths of an eV.", "The lowest plasmon is taken as the first energy at which ε₁ rises through zero with an ε₂ under 2, or under 5 if that zero is sharp. The strongest peak of energy loss can lie far higher. Over 8 eV ε₁ often grazes zero, so the plasmon can be many eV wide, and another zero could have counted. Its energy hasn't been tested against measurement."], "structure": {"cell": {"a": 3.529, "c": 8.669}, "sites": [["Hf", "1a", 0, 0, 0], ["Hf", "1b", 0.5, 0.5, 0.4863], ["Pt", "1a", 0, 0, 0.3343], ["Au", "1a", 0, 0, 0.6626], ["Au", "1b", 0.5, 0.5, 0.1612], ["Au", "1b", 0.5, 0.5, 0.8295]], "relaxed_in": "r²SCAN", "starting_structure": "a calculated one from the Open Quantum Materials Database"}, "values": {"unscreened_plasma_energy_of_free_electrons_eV": 3.6, "least_unscreened_plasma_energy_over_polarisations_eV": 1.38, "polarisation_of_plasmon_and_onset": "across c", "lowest_plasmon_eV": 11.19, "interband_onset_eV": null, "reflectance_percent": {"450 nm": 50, "550 nm": 46, "633 nm": 42, "650 nm": 42}, "permittivity_at_633_nm": {"ε1": 14, "ε2": 13}, "interband_ε2": {"0.5 eV": 12, "0.75 eV": 9.8, "1 eV": 13, "1.25 eV": 15, "1.5 eV": 13, "2 eV": 13, "3 eV": 17, "5 eV": 15}, "colour_CIELAB": {"L*": 73, "a*": -2, "b*": -4, "C*": 4}, "sunlight_absorbed_by_an_opaque_piece_percent": 54, "daylight_through_a_10_nm_film_percent": 25, "width_of_hyperbolic_range_eV": 0.2, "absorption_of_a_small_sphere_in_water_um2_per_um3": {"400 to 700 nm": 8.8, "700 to 1350 nm": 5.4}, "mean_interband_ε2_from_800_to_2500_nm": 12}, "ground_state": {"method": "r²SCAN", "program": "dft", "energy_above_hull_meV_per_atom": 0, "magnetic_order": "none"}, "notes_on_the_results": {"notes": ["The free electrons' plasma energy is 3.60 eV (4.3 across c and 1.4 along c). The plasmon is given for light polarised across c, where the crystal conducts best. That polarisation's ε₁ first rises through zero at 0.91 eV, but with an ε₂ of 11 that is too damped to count as a plasmon. The lowest zero that is sharp, or has little loss, is the plasmon at 11.19 eV.", "Up to 8 eV, the mean ε₂ of the transitions between bands has local peaks of 15 at 1.2 eV and 21 at 2.7 eV. For light polarised across c, the ε₂ of the transitions between bands is already over 1 at 0.3 eV, the lowest energy that is looked at, so no onset is given. A clear window, in which it stays under 1 just above the plasmon, is looked for only where the plasmon lies under 5 eV.", "At 633 nm, depending on the polarisation, it reflects 40% across c and 46% along c, a contrast of 6 points.", "Between 0.5 and 5 eV, a small sphere of it in water absorbs with its most prominent peak at 0.86 eV, where its cross-section for each volume is 6.4 μm² per μm³ and ε is −2.5 + 10i for the polarisation that absorbs most. By 5 eV that cross-section has risen further, to 33. The sphere's plasmon needs ε₁ near −3.5 and a small ε₂.", "From 0.54 eV to 0.74 eV the crystal is hyperbolic: ε₁ is negative for one polarisation and positive for another, and in both larger in size than ε₂. The loss matters least at 0.69 eV, where ε is −17 + 12i across c and 23 + 17i along c. Its lower end is set by the positive ε₁, and just beyond it ε is 20 + 20i along c. Its upper end is set by the negative ε₁, and just beyond it ε is −11 + 11i across c."]}, "run_times": {"this_property": ["r²SCAN single point with independent-particle optics (6 atoms, 576 k-points, 112 bands, k·p interpolation between the k-points): 91 s on 4 vCPUs (AMD EPYC)."]}}